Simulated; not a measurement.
{"formula": "C16H18O4", "space_group": "P2_1/c", "property": "relaxed structure and formation energy", "method": {"name": "r²SCAN+rVV10", "program": "dft", "known_error": "On molecular and organic crystals with hydrogen in our tests, none with a Hubbard U, it put 14 formation energies 0.1 eV per atom below their measured enthalpies, and made volumes 5% too small, on average. Its competing phases and elements may have used any of our builds. Put on one zero, their energies agreed within 0.13 meV per atom in nine of ten, but about one magnetic run in fifty ended in another state."}, "notes": ["The hull is built from a list of measured and predicted phases of these elements, in the same method. Most of those were relaxed by a learned potential and then loosely by DFT, which in a few left the potential's cell as it was.", "The formation energy leaves out zero-point energy, which matters with so much hydrogen.", "The cohesive energy is relative to free atoms, and not to free molecules.", "An organic compound can lie far above the hull and still keep, since its bonds change only over high barriers.", "The groups are judged by their atoms' distances, and leave out bonds to metals.", "A label such as C1 counts that element's sites, in the structure's order.", "The formation energy is relative to graphite, H₂ molecules and O₂ molecules.", "Our list of phases has no other structure of this formula, so none was compared.", "In a crystal of molecules, the gap in r²SCAN+rVV10 was typically 35 to 45% narrower than by G₀W₀ in our tests."], "structure": {"cell": {"a": 14.924, "b": 4.929, "c": 8.976, "beta": 97.05}, "sites": [["C", "4e", 0.0289, 0.1063, 0.465], ["C", "4e", 0.1287, 0.0609, 0.5073], ["C", "4e", 0.1748, 0.6419, 0.94], ["C", "4e", 0.1763, 0.218, 0.6196], ["C", "4e", 0.2663, 0.6879, 0.983], ["C", "4e", 0.267, 0.1727, 0.6654], ["C", "4e", 0.3124, 0.5313, 0.0972], ["C", "4e", 0.4491, 0.7287, 0.5829], ["H", "4e", 0.0051, 0.2806, 0.2665], ["H", "4e", 0.0107, 0.1951, 0.0077], ["H", "4e", 0.1401, 0.7324, 0.3516], ["H", "4e", 0.1421, 0.1212, 0.1726], ["H", "4e", 0.2998, 0.6525, 0.4283], ["H", "4e", 0.3032, 0.2049, 0.2537], ["H", "4e", 0.4193, 0.5297, 0.5995], ["H", "4e", 0.4495, 0.7354, 0.9626], ["H", "4e", 0.5177, 0.733, 0.6401], ["O", "4e", 0.0029, 0.0957, 0.3073], ["O", "4e", 0.4015, 0.5627, 0.1494]], "relaxed_in": "r²SCAN+rVV10", "before_relaxation": {"source": "a measured one from the Crystallography Open Database", "space_group": "P2_1/c", "cell": {"a": 15.269, "b": 5.035, "c": 9.198, "beta": 98.75}, "sites": [["C", "4e", 0.0286, 0.1026, 0.4679], ["C", "4e", 0.1267, 0.0541, 0.5127], ["C", "4e", 0.1706, 0.6415, 0.9467], ["C", "4e", 0.1749, 0.2025, 0.6238], ["C", "4e", 0.2605, 0.6896, 0.9893], ["C", "4e", 0.2639, 0.1548, 0.6685], ["C", "4e", 0.3065, 0.5401, 0.1009], ["C", "4e", 0.4409, 0.7242, 0.5886], ["H", "4e", 0.006, 0.242, 0.278], ["H", "4e", 0.013, 0.218, 0.005], ["H", "4e", 0.138, 0.75, 0.368], ["H", "4e", 0.147, 0.159, 0.168], ["H", "4e", 0.289, 0.671, 0.441], ["H", "4e", 0.297, 0.243, 0.247], ["H", "4e", 0.413, 0.537, 0.6], ["H", "4e", 0.439, 0.731, 0.979], ["H", "4e", 0.498, 0.729, 0.641], ["O", "4e", 0.0034, 0.0923, 0.3122], ["O", "4e", 0.3951, 0.5718, 0.1535]]}}, "values": {"formation_energy_eV_per_atom": -0.226, "energy_above_hull_meV_per_atom": 195, "cohesive_energy_eV_per_atom": 4.88, "band_gap_eV": 3.57, "gap_is_direct": true, "least_direct_gap_eV": 3.57, "density_g_per_cm3": 1.39, "volume_Å3_per_atom": 8.62, "magnetic_order": "none", "covalent_groups_of_non_metals_per_formula_unit": {"C16H18O4": 1}, "dimensions_of_bonding": 0, "is_polar": false, "nearest_neighbours_Å": {"H–O": 0.98, "C–H": 1.08, "C–O": 1.36, "C–C": 1.38}, "neighbours": {"C1": "1 H at 1.10 Å, 1 O at 1.42 Å and 2 C at 1.51 and 1.54 Å", "C2": "3 C (1 at 1.39, 1 at 1.40 and 1 at 1.51 Å)", "C3, C4, C5 and C6": "1 H at 1.08 to 1.09 Å and 2 C at 1.38 to 1.40 Å (C–C–C 119 to 121°)", "C7": "1 O at 1.36 Å and 2 C at 1.40 Å", "C8": "3 H (2 at 1.09 and 1 at 1.10 Å) and 1 O at 1.42 Å", "H1": "1 O at 0.98 Å, facing 1 O at 1.69 Å (O–H···O 174°)", "H2, H3, H4, H5, H6, H7, H8 and H9": "1 C at 1.08 to 1.10 Å", "O1": "1 H at 0.98 Å and 1 C at 1.42 Å", "O2": "2 C at 1.36 and 1.42 Å (117° apart)"}, "lowest_mixture_of_other_formulas": [{"formula": "C", "share_of_atoms": 0.355}, {"formula": "CH4", "space_group": "I-43m", "share_of_atoms": 0.329, "formation_energy_eV_per_atom": -0.258, "structure_is_from": "the Materials Project"}, {"formula": "H2O", "space_group": "R-3", "share_of_atoms": 0.316, "formation_energy_eV_per_atom": -1.067, "structure_is_from": "the Materials Project"}], "energy_above_that_mixture_meV_per_atom": 195}, "measured": ["Measured at 293 K: a = 15.269 Å, b = 5.035 Å, c = 9.198 Å and β = 98.75° (Acta Chemica Scandinavica, 1990; COD 1559715). The relaxed volume is 6.2% smaller. In the measured cell, the relaxed fractional coordinates put every atom but H within 0.15 Å of its measured place, and every H within 0.31 Å. A measured place of H is often rough, above all where it was found with X-rays, which hardly see H and put it too near the atom that it is bonded to."], "notes_on_the_results": {"notes": ["DFT reaches this structure both by itself and after a learned potential has taken the relaxation's first steps. No distortion of lower symmetry was looked for, except any that an order of spins or orbitals brings, so the crystal may be unstable against one.", "Its volume ends 6% smaller than in the measured structure from which it began. The calculation leaves out thermal and zero-point expansion.", "The strongest bonds, judged by their lengths, form separate C₁₆H₁₈O₄ groups, and the shortest contact between those is H–O at 1.69 Å. Between atoms other than H it is O–O at 2.67 Å.", "No moments survive from a start with parallel spins.", "The band gap is direct, at Γ. The conduction bands are as low at the zone-boundary point k = (0.5, 0, 0), to within 0.01 eV. Here k is in the reciprocal axes of the conventional cell."]}, "run_times": {"relaxation_and_ground_state": ["The learned potential PET-MAD, first guess at the structure, which DFT may not use (76 atoms): 37 s on 4 vCPUs (AMD EPYC).", "r²SCAN+rVV10 single point, 2 runs (76 atoms, 16 k-points, spin-polarised): 10 to 20 s each on 16 vCPUs.", "r²SCAN+rVV10 relaxation, 3 runs (76 atoms): from 12 s (60 k-points, 2 steps) to 22 s (16 k-points, 14 steps) on 16 vCPUs (AMD EPYC), summing to 52 s.", "r²SCAN+rVV10 single point with band energies, 2 runs (76 atoms, 18 k-points): 10 s (bands at 16 k-points) and 17 s (bands at 61 k-points) on 16 vCPUs (AMD EPYC).", "Together these used 32 vCPU-minutes."]}}